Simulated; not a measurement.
{"formula": "Li2LaPrO2Te2", "space_group": "P4mm", "property": "relaxed structure and formation energy", "method": {"name": "r²SCAN", "program": "our DFT code", "known_error": "On compounds of trivalent lanthanides with 4f in the core in our tests, it missed measured volumes by 1.5% and five formation enthalpies by 0.1 eV per atom on average. Its competing phases and elements may have used any of our builds. Put on one zero, their energies agreed within 0.13 meV per atom in nine of ten, but about one magnetic run in fifty ended in another state."}, "notes": ["A learned potential took the relaxation's first steps, and DFT finished it. No distortion of lower symmetry was looked for, except any that an order of spins or orbitals brings, so the crystal may be unstable against one.", "The values with spin–orbit coupling rest on a further run, with no atom moved. All the others leave it out.", "The hull is built from a list of measured and predicted phases of these elements, in the same method. Most of those were relaxed by a learned potential and then loosely by DFT, which in a few left the potential's cell as it was.", "A label such as Te1 counts that element's sites, in the structure's order.", "Our list of phases has no other structure of this formula, so none was compared.", "Pr is calculated as trivalent, with its 4f electrons held in the core, so their moment and levels are left out. Its PAW file is pslibrary's, regenerated with an added f projector that was set by agreement with VASP.", "Holding 4f in the core leaves false steps in formation energy from one lanthanide to the next. In our tests against measurement, and relative to La₂O₃, the sesquioxides in plain r²SCAN are bound too weakly by 0.4 eV for each Pr, 0.25 for Nd and 0.1 for Sm, and too strongly by up to 0.1 for Tb to Er and 0.2 for Tm. Gd's and Lu's, with 4f in the valence, are 0.15 and 0.2 too weak on that scale. The steps are smaller in alloys. The energy above the hull mostly cancels these steps. A frozen 4f shell overstates the lanthanides' contraction. In our r²SCAN tests against measured cells, insulators' volumes were typically 2% too large with Pr or Nd and 1 to 2% too small with Dy to Tm, against 0.5% too large with Y, La or Lu. Pr's filled 4f level can really lie above the anions' bands, and narrow the gap greatly. Pr₂O₃'s measured optical gap is 3.9 eV (quoted by Boust et al., arXiv:2110.00400), while in our test HSE06 gave 5.3 with Pr's 4f shell frozen.", "The gap in r²SCAN is usually too narrow, unless a real 4f level lies inside it.", "With spin–orbit coupling a gap in r²SCAN is usually too narrow, so it needn't be nearer the real one than the gap without.", "Its values with spin–orbit coupling are our DFT code's without it, plus the changes that VASP finds in r²SCAN, since our DFT code can't add it with our PAW files that hold 4f electrons in the core."], "values": {"formation_energy_eV_per_atom": -2.457, "energy_above_hull_meV_per_atom": 3, "band_gap_eV": 2.41, "gap_is_direct": false, "least_direct_gap_eV": 2.77, "density_g_per_cm3": 5.61, "volume_Å3_per_atom": 21.5, "magnetic_order_without_4f_moments": "none", "formation_energy_with_spin_orbit_eV_per_atom": -2.447, "band_gap_with_spin_orbit_eV": 2.14, "least_direct_gap_with_spin_orbit_eV": 2.51, "dimensions_of_bonding": 3, "is_polar": true, "nearest_neighbours_Å": {"La–O": 2.4, "Pr–O": 2.4, "Li–Te": 2.74}, "neighbours": {"Li": "4 Te (2 at 2.74 and 2 at 2.75 Å) [LiTe₄ tetrahedron, angles 100 to 114°]", "La": "4 O at 2.40 Å and 4 Te at 3.57 Å [LaO₄Te₄ square antiprism; 1 more Te at 4.21 Å]", "Pr": "4 O at 2.40 Å and 4 Te at 3.54 Å [PrO₄Te₄ square antiprism; 1 more Te at 4.25 Å]", "O": "2 Pr at 2.40 Å and 2 La at 2.40 Å", "Te1": "4 Li at 2.75 Å and 4 Pr at 3.54 Å", "Te2": "4 Li at 2.74 Å and 4 La at 3.57 Å"}, "shortest_distances_of_other_pairs_Å": {"Li–Li": 2.98, "La–Pr": 3.76}, "lowest_mixture_of_other_formulas": [{"formula": "Li2Te", "space_group": "Fm-3m", "share_of_atoms": 0.375, "formation_energy_eV_per_atom": -1.196, "structure_is_from": "the Materials Project"}, {"formula": "La2O2Te", "space_group": "I4/mmm", "share_of_atoms": 0.312, "formation_energy_eV_per_atom": -3.302, "structure_is_from": "the Materials Project"}, {"formula": "Pr2O2Te", "space_group": "I4/mmm", "share_of_atoms": 0.312, "formation_energy_eV_per_atom": -3.136, "structure_is_from": "the Materials Project"}], "energy_above_that_mixture_meV_per_atom": 3}, "structure": {"cell": {"a": 4.213, "c": 9.69}, "sites": [["Li", "2c", 0.5, 0, 0], ["La", "1a", 0, 0, 0.3827], ["Pr", "1b", 0.5, 0.5, 0.6195], ["O", "2c", 0.5, 0, 0.5012], ["Te", "1a", 0, 0, 0.8168], ["Te", "1b", 0.5, 0.5, 0.1806]], "relaxed_in": "r²SCAN", "before_relaxation": {"source": "a calculated one from the Open Quantum Materials Database", "space_group": "P4mm", "cell": {"a": 4.197, "c": 9.592}, "sites": [["Li", "2c", 0.5, 0, 0], ["La", "1a", 0, 0, 0.3808], ["Pr", "1b", 0.5, 0.5, 0.6205], ["O", "2c", 0.5, 0, 0.5008], ["Te", "1a", 0, 0, 0.8172], ["Te", "1b", 0.5, 0.5, 0.1807]]}}, "notes_on_the_results": {"notes": ["Through its 4 Te, Li shares edges with 4 Li, 2 La and 2 Pr, and corners with 4 Li (Li–Te–Li 100 to 101°), 4 La and 4 Pr. Through its 4 O and 4 Te, La shares faces with 4 La, edges with 4 Li and 4 Pr, and corners with 8 Li and 4 La. Through its 4 O and 4 Te, Pr shares faces with 4 Pr, edges with 4 Li and 4 La, and corners with 8 Li and 4 Pr.", "The formation energy is relative to bcc Li, double hcp La, double hcp Pr, O₂ molecules and trigonal Te.", "No moments survive from a start with parallel spins.", "The band gap is indirect, from a point near k = (0.19, 0, 0) to a point near k = (0.5, 0.45, 0). The least direct gap lies at Γ. Here k is in the reciprocal axes of the conventional cell.", "In VASP's r²SCAN, the gap with spin–orbit coupling is 2.14 eV, against 2.41 eV without it. Its band edges weren't searched for again with spin–orbit coupling, so its gap with that may be too wide."]}, "run_times": {"relaxation_and_ground_state": ["The learned potential PET-OMat, first guess at the structure, which DFT may not use (8 atoms): 11 s on 4 vCPUs (AMD EPYC).", "Our DFT code, r²SCAN single point, 2 runs (8 atoms): 13 s (64 k-points, spin-polarised) and 15 s (256 k-points) on 4 vCPUs (Intel Xeon).", "Our DFT code, r²SCAN relaxation (8 atoms, 64 k-points, 6 steps): 16 s on 4 vCPUs (Intel Xeon).", "Our DFT code, r²SCAN single point with band energies, 2 runs (8 atoms, 64 k-points): 15 s (bands at 59 k-points) and 18 s (bands at 20 k-points) on 4 vCPUs (Intel Xeon)."]}}